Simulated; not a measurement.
{"formula": "InZrTaO6", "space_group": "P-31c", "property": "orbital make-up of the electronic states", "method": {"name": "r²SCAN, with Löwdin's projections of the states", "program": "our DFT code", "known_error": "In our tests on 61 crystals, our DFT code and VASP agreed within 0.05 eV on a centre and 1 point on a share nine times in ten, but another choice of orbitals often changes a share by 10 to 60% of itself, and typically moves a centre by 0.1 eV, or by 0.3 for an early metal's d and 0.7 for a metal's p."}, "notes": ["Our DFT code projects the states on free atoms' orbitals, made orthogonal by Löwdin's method, and our own script averages over energy, so counts and shares are approximate.", "A shell's centre is the mean energy of the middle 80% of its filled states, over all its element's atoms, and its marks are the means around their 10% and 90% points. Its count includes its share of the bonds, so a formally empty shell has one too.", "What a shell has below the lowest energy that is counted, as in the 2s bands of N, O and F, is left out, so its count can be short.", "Energies are from the valence-band top, and states are counted down to −12 eV, or −17 for In 5s. A shell may have gaps between its marks, so its centre is a mean and needn't be a level. Weight in a distant band can pull a mark far out, and the centre too.", "The shares of the highest filled and the lowest empty state are means over any states that are degenerate with them. Those within 0.3 eV can differ, since a flatter band nearby can outweigh that state.", "The rest of the states lies in shells that aren't named, such as most elements' outer s, or in no orbital, as between the atoms. Most metals' empty p shells aren't projected on, so their neighbours' counts and shares take in part of that weight.", "These states are calculated without spin–orbit coupling, which would split In 5p and Ta 5d.", "The remaining notes are on the crystal's structure and ground state.", "In a wide-gap oxide of Ti, V, Nb, Ta, Mo or W, the gap in r²SCAN is typically 0 to 15% below the measured edge of absorption, by our tests."], "values": {"filled_shells": {"In 5s": {"electrons_per_atom": 0.5, "centre_eV": -5.02, "lower_mark_eV": -6.4, "upper_mark_eV": -2.5}, "In 5p": {"electrons_per_atom": 0.7, "centre_eV": -3.48, "lower_mark_eV": -4.5, "upper_mark_eV": -1.4}, "Zr 4d": {"electrons_per_atom": 1.7, "centre_eV": -3.0, "lower_mark_eV": -4.7, "upper_mark_eV": -1.1}, "Ta 5d": {"electrons_per_atom": 2.3, "centre_eV": -3.45, "lower_mark_eV": -4.8, "upper_mark_eV": -1.8}, "O 2p": {"electrons_per_atom": 4.9, "centre_eV": -2.1, "lower_mark_eV": -4.3, "upper_mark_eV": -0.4}}, "shares_within_0.3_eV_of_the_valence_band_top_percent": {"O 2p": 96, "Zr 4d": 1, "Ta 5d": 1, "the rest": 1}, "shares_within_0.3_eV_of_the_conduction_band_bottom_percent": {"Ta 5d": 32, "In 5s": 30, "Zr 4d": 17, "O 2p": 13, "In 5p": 3, "the rest": 5}, "shares_of_the_highest_filled_state_percent": {"O 2p": 98, "the rest": 1}, "shares_of_the_lowest_empty_state_percent": {"In 5s": 33, "Ta 5d": 31, "Zr 4d": 16, "O 2p": 11, "In 5p": 4, "the rest": 5}}, "structure": {"cell": {"a": 5.332, "c": 9.08}, "sites": [["In", "2b", 0, 0, 0], ["Zr", "2c", "1/3", "2/3", 0.25], ["Ta", "2d", "2/3", "1/3", 0.25], ["O", "12i", 0.0154, 0.3545, 0.6329]], "relaxed_in": "r²SCAN", "starting_structure": "a calculated one from the Alexandria database"}, "ground_state": {"method": "r²SCAN", "program": "our DFT code", "energy_above_hull_meV_per_atom": 106, "magnetic_order": "none"}, "run_times": {"this_property": ["Our DFT code, r²SCAN single point with density of states (18 atoms, 108 k-points, 864-point k-mesh for the density of states): 15 s on 16 vCPUs (AMD EPYC)."]}}